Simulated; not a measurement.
{"material": "amorphous Ti₀.₆Hf₀.₄O₂ on monolayer WSe₂", "family": "amorphous insulators on monolayer channels", "design": {"channel": "WSe2", "host": "Ti", "guest": "Hf", "share": 0.4, "nitrogen": 0}, "what": "one periodic stack of amorphous Ti₀.₆Hf₀.₄O₂ and monolayer WSe₂, with two interfaces", "formula": "Hf16Ti24W12H8O84Se24", "method": "A stack is periodic, with one perfect trigonal prismatic sheet of 12 formula units between the two faces of a film of the insulator. The film was melted and quenched alone by the learned potential PET-MAD, with every mass set to 25 u, and four hydrogens on each face, which extra anions balance (two H₂O in an oxide). Restraints kept it within 21 Å, the anions apart, and each hydrogen on an anion near its face. That potential, with D3's dispersion, laid the sheet on the film and set the stack's height. Then r²SCAN+rVV10 relaxed its atoms for up to about eight steps at Γ, and r²SCAN at one other k-point lined up the sheet and the film's middle by the potentials at their atoms. The insulator's edges are medians over 6 cells of the glass alone, which PET-MAD quenched and r²SCAN relaxed. They are from PBE0 with 1/ε∞ of exact exchange, in one snapshot of PET-MAD's zero-point and 300 K vibrations. The sheet is cut from the 2H crystal, as r²SCAN+rVV10 relaxes that. Its edges are the free sheet's in HSE06, each moved as spin–orbit coupling moves r²SCAN's. The code is our DFT code, but for the crystal, the spin–orbit shifts and the glass's ε∞, which are VASP's.", "check_against_measurements": {"summary": "This method failed its check, against 20 barriers for holes by photoemission on MoS₂ and WS₂ of one or more layers. A change of insulator was 1.31 eV off (root mean square), where 0.5 was allowed and predicting no change gives 1.28. The values were 1.0 eV off, and the worst, one each of TiO₂ and ZnO, 2.5 eV. Three changes of channel on silica were 0.95 eV off, against 0.57. Six conduction edges by internal photoemission were from 0.4 eV too low to 1.4 eV too high. These figures are from before hydrogen was tethered to the anions in the melt. The channel's gap, which the barrier for electrons subtracts, is unchecked, as are the density, the permittivity and the bonds.", "properties": {}}, "caveats": ["The barriers rest on the dipoles of the film's faces, which the potential and the assumed amount of hydrogen set, and the standard errors leave that out. The potential feels no long-range field, and nothing keeps a film unpolarised. So a stack's barriers are for the film's middle, between faces whose own can differ by 2 eV. An insulator that is grown on a sheet may meet it quite differently, and its screening of the sheet's gap isn't included.", "A stack has a gap if r²SCAN gives it over 0.3 eV at its one k-point. The others are averaged in, and the mean is unsound if they are the majority.", "By our own rule, a cell is partly crystallised if its cations' strongest Bragg peak is over half a perfect crystal's. Glassy ones have 0.15 to 0.4 of it, and some lie between.", "The hybrid's gaps of these glasses can miss those of real films by about 2 eV either way. Silica's is 9.9 eV against a measured 8.9 (Afanas'ev and Stesmans, 2000).", "The quick quench leaves defects in some films, such as molecules of water, or silicon with under four anions."], "this_stack": {"electron_barrier_ev": -0.029, "hole_barrier_ev": 3.181, "r2scan_gap_at_one_k_point_ev": 1.224}, "mean_of_all_stacks": {"electron_barrier_ev": -0.011, "hole_barrier_ev": 3.162, "percent_with_a_gap": 100.0}, "partly_crystallised": false, "strongest_bragg_peak_of_the_cations": 0.267, "closest_pair_across_without_hydrogen": {"atoms": "Se–O", "angstrom": 3.12}, "hydrogens_on_no_anion": 0, "oxygens_with_two_or_more_hydrogens": 0, "quench_ps": 14.4, "structure_from_learned_potential": {"lattice_angstrom": [[11.424, 0.0, 0.0], [-5.712, 9.894, 0.0], [0.0, 0.0, 24.928]], "sites_fractional": [["W", 0.1571, 0.6466, 0.0638], ["Se", 0.8252, 0.3152, 0.9961], ["Se", 0.8229, 0.3134, 0.1301], ["W", 0.3226, 0.9788, 0.0626], ["Se", 0.9908, 0.6473, 0.9971], ["Se", 0.9901, 0.647, 0.1303], ["W", 0.1567, 0.1467, 0.0638], ["Se", 0.824, 0.8137, 0.9968], ["Se", 0.824, 0.8141, 0.1304], ["W", 0.3236, 0.4803, 0.0641], ["Se", 0.9908, 0.1473, 0.9969], ["Se", 0.9904, 0.1471, 0.1306], ["W", 0.4906, 0.8133, 0.0635], ["Se", 0.1575, 0.4801, 0.9972], ["Se", 0.1565, 0.48, 0.1306], ["W", 0.4902, 0.3138, 0.0634], ["Se", 0.1565, 0.9805, 0.9966], ["Se", 0.1582, 0.9804, 0.1302], ["W", 0.6575, 0.6477, 0.0636], ["Se", 0.3235, 0.3139, 0.9972], ["Se", 0.3242, 0.3132, 0.1306], ["W", 0.8242, 0.9806, 0.0635], ["Se", 0.4902, 0.6462, 0.9971], ["Se", 0.4912, 0.6472, 0.1305], ["W", 0.6587, 0.1471, 0.0625], ["Se", 0.3237, 0.8123, 0.9966], ["Se", 0.3239, 0.814, 0.1301], ["W", 0.8238, 0.4804, 0.0635], ["Se", 0.4906, 0.1471, 0.9962], ["Se", 0.4903, 0.1451, 0.1277], ["W", 0.9907, 0.8142, 0.0636], ["Se", 0.6565, 0.4801, 0.9973], ["Se", 0.6572, 0.4808, 0.1298], ["W", 0.9902, 0.3136, 0.0636], ["Se", 0.6576, 0.9794, 0.9965], ["Se", 0.6572, 0.9809, 0.1299], ["Ti", 0.3589, 0.9765, 0.3115], ["O", 0.5928, 0.6498, 0.6538], ["O", 0.9967, 0.516, 0.5754], ["O", 0.561, 0.2855, 0.2305], ["O", 0.8864, 0.1796, 0.4636], ["O", 0.7722, 0.1433, 0.5543], ["O", 0.5649, 0.7215, 0.3214], ["O", 0.7832, 0.8955, 0.7147], ["O", 0.8582, 0.8115, 0.3422], ["O", 0.6021, 0.437, 0.6824], ["O", 0.8261, 0.5352, 0.7266], ["O", 0.0874, 0.6217, 0.6745], ["O", 0.3829, 0.3443, 0.6111], ["O", 0.8421, 0.1032, 0.6601], ["O", 0.4388, 0.6256, 0.4607], ["Ti", 0.7988, 0.5226, 0.8129], ["O", 0.0381, 0.6291, 0.3736], ["O", 0.7722, 0.6079, 0.6012], ["Hf", 0.7409, 0.651, 0.7069], ["O", 0.7835, 0.0085, 0.3318], ["Ti", 0.67, 0.9655, 0.6909], ["O", 0.488, 0.4896, 0.3734], ["Ti", 0.4452, 0.2197, 0.573], ["O", 0.2635, 0.7071, 0.5778], ["Hf", 0.3967, 0.9027, 0.4462], ["Ti", 0.1823, 0.5679, 0.6296], ["Hf", 0.8969, 0.2693, 0.621], ["O", 0.1925, 0.3952, 0.4698], ["O", 0.8243, 0.7035, 0.7868], ["Ti", 0.9182, 0.9931, 0.3633], ["Ti", 0.6012, 0.8894, 0.3392], ["Ti", 0.48, 0.6465, 0.7077], ["O", 0.087, 0.8118, 0.5951], ["O", 0.3572, 0.0156, 0.2412], ["O", 0.9175, 0.6593, 0.5179], ["Hf", 0.8491, 0.7449, 0.4561], ["O", 0.8788, 0.3479, 0.7139], ["O", 0.5809, 0.0797, 0.4818], ["Hf", 0.22, 0.3053, 0.5372], ["Hf", 0.5628, 0.5398, 0.5813], ["O", 0.1254, 0.4671, 0.7607], ["Ti", 0.5335, 0.2324, 0.3888], ["O", 0.0817, 0.0115, 0.3232], ["O", 0.3219, 0.8984, 0.6704], ["O", 0.766, 0.5526, 0.8823], ["O", 0.5237, 0.8213, 0.7198], ["Ti", 0.9188, 0.7895, 0.5855], ["O", 0.4409, 0.0428, 0.3892], ["O", 0.2309, 0.4756, 0.5698], ["Hf", 0.1251, 0.8321, 0.6813], ["O", 0.7652, 0.3434, 0.6227], ["O", 0.795, 0.3775, 0.5051], ["O", 0.3453, 0.3996, 0.7211], ["O", 0.5729, 0.8906, 0.413], ["O", 0.9189, 0.7915, 0.6683], ["O", 0.5644, 0.5242, 0.2736], ["Hf", 0.538, 0.5029, 0.451], ["O", 0.3294, 0.5915, 0.2473], ["Hf", 0.1117, 0.6988, 0.532], ["O", 0.4615, 0.8324, 0.508], ["Hf", 0.1571, 0.0126, 0.4733], ["Ti", 0.1662, 0.3708, 0.7148], ["Ti", 0.2137, 0.1695, 0.3451], ["O", 0.6188, 0.1052, 0.7012], ["Ti", 0.0168, 0.7753, 0.345], ["O", 0.677, 0.3508, 0.7934], ["O", 0.8762, 0.9457, 0.4329], ["O", 0.6724, 0.6432, 0.509], ["O", 0.2408, 0.51, 0.3627], ["O", 0.0655, 0.1941, 0.3713], ["Ti", 0.0514, 0.2941, 0.4284], ["O", 0.3054, 0.5778, 0.6771], ["O", 0.4571, 0.2189, 0.7405], ["Hf", 0.382, 0.5311, 0.3111], ["O", 0.6314, 0.3812, 0.3364], ["O", 0.9111, 0.9513, 0.5998], ["O", 0.8566, 0.3549, 0.2975], ["Ti", 0.0043, 0.5209, 0.7419], ["Ti", 0.4963, 0.3443, 0.2852], ["O", 0.1961, 0.6366, 0.4758], ["Ti", 0.4743, 0.0301, 0.6489], ["O", 0.6695, 0.7133, 0.417], ["O", 0.0371, 0.8379, 0.4179], ["Hf", 0.9639, 0.0105, 0.6792], ["O", 0.7044, 0.9101, 0.5198], ["O", 0.9908, 0.4072, 0.406], ["O", 0.3131, 0.3269, 0.2955], ["O", 0.5119, 0.3112, 0.4441], ["O", 0.2475, 0.1264, 0.4109], ["Ti", 0.8096, 0.4688, 0.568], ["O", 0.1388, 0.0093, 0.6889], ["O", 0.4829, 0.0687, 0.5725], ["Ti", 0.1762, 0.6009, 0.4009], ["Hf", 0.6886, 0.6195, 0.3411], ["O", 0.9674, 0.8962, 0.5154], ["O", 0.5797, 0.9425, 0.6228], ["O", 0.0933, 0.7451, 0.7548], ["Hf", 0.6904, 0.3231, 0.7151], ["O", 0.5993, 0.3769, 0.5589], ["O", 0.8614, 0.6116, 0.3143], ["O", 0.3942, 0.1708, 0.3256], ["O", 0.7128, 0.2665, 0.4028], ["O", 0.4963, 0.9347, 0.3022], ["O", 0.0241, 0.2178, 0.5724], ["O", 0.3083, 0.7726, 0.3868], ["O", 0.4422, 0.1774, 0.646], ["O", 0.2835, 0.1485, 0.5343], ["O", 0.5814, 0.6217, 0.7548], ["O", 0.2403, 0.8937, 0.4909], ["O", 0.4895, 0.6647, 0.5664], ["Hf", 0.8517, 0.4518, 0.3614], ["O", 0.0802, 0.3823, 0.652], ["Ti", 0.7508, 0.2242, 0.4719], ["O", 0.4201, 0.4309, 0.5168], ["Ti", 0.5974, 0.9914, 0.5492], ["O", 0.1815, 0.8491, 0.3132], ["Ti", 0.4223, 0.3167, 0.6866], ["Hf", 0.907, 0.0527, 0.5255], ["O", 0.7618, 0.5627, 0.4125], ["O", 0.0887, 0.1485, 0.4851], ["O", 0.0684, 0.1925, 0.719], ["O", 0.9541, 0.5264, 0.8136], ["Ti", 0.5964, 0.788, 0.4657], ["Ti", 0.3455, 0.6236, 0.528], ["H", 0.3437, 0.6715, 0.2292], ["H", 0.6543, 0.3083, 0.2354], ["H", 0.8675, 0.2768, 0.2989], ["H", 0.4362, 0.0972, 0.2284], ["H", 0.7766, 0.7375, 0.8076], ["H", 0.4676, 0.2482, 0.7774], ["H", 0.8382, 0.5981, 0.9079], ["H", 0.0652, 0.7705, 0.7869]]}, "structure_after_r2scan": {"lattice_angstrom": [[11.424, 0.0, 0.0], [-5.712, 9.894, 0.0], [0.0, 0.0, 24.928]], "sites_fractional": [["W", 0.1811, 0.6084, 0.0604], ["Se", 0.848, 0.275, 0.993], ["Se", 0.8475, 0.2752, 0.1274], ["W", 0.3472, 0.9417, 0.0606], ["Se", 0.0145, 0.6088, 0.9934], ["Se", 0.0144, 0.6086, 0.1274], ["W", 0.1808, 0.1083, 0.0605], ["Se", 0.8479, 0.7757, 0.9934], ["Se", 0.8476, 0.7753, 0.1276], ["W", 0.3477, 0.4422, 0.0605], ["Se", 0.0144, 0.1087, 0.9935], ["Se", 0.0142, 0.1087, 0.1275], ["W", 0.5144, 0.7749, 0.0605], ["Se", 0.1811, 0.4419, 0.9934], ["Se", 0.1808, 0.4418, 0.1275], ["W", 0.5141, 0.275, 0.0608], ["Se", 0.181, 0.9421, 0.9935], ["Se", 0.1805, 0.9416, 0.1277], ["W", 0.6809, 0.6094, 0.0603], ["Se", 0.3477, 0.2752, 0.9937], ["Se", 0.347, 0.2753, 0.1275], ["W", 0.8476, 0.9419, 0.0605], ["Se", 0.5142, 0.6086, 0.9933], ["Se", 0.5144, 0.6085, 0.1277], ["W", 0.6815, 0.1085, 0.0601], ["Se", 0.3478, 0.7753, 0.9936], ["Se", 0.3477, 0.7752, 0.1275], ["W", 0.8484, 0.4417, 0.0601], ["Se", 0.514, 0.1086, 0.9935], ["Se", 0.5152, 0.1079, 0.1269], ["W", 0.0144, 0.7756, 0.0605], ["Se", 0.6801, 0.4408, 0.9939], ["Se", 0.6831, 0.4439, 0.1264], ["W", 0.0144, 0.2755, 0.0604], ["Se", 0.6809, 0.9414, 0.9934], ["Se", 0.6811, 0.942, 0.1275], ["Ti", 0.3541, 0.9874, 0.3124], ["O", 0.5865, 0.6733, 0.6526], ["O", 0.9879, 0.5188, 0.5773], ["O", 0.5293, 0.2861, 0.2292], ["O", 0.8858, 0.1895, 0.4648], ["O", 0.7705, 0.1555, 0.5562], ["O", 0.5588, 0.7296, 0.3243], ["O", 0.7745, 0.9026, 0.7126], ["O", 0.8538, 0.8211, 0.3463], ["O", 0.5886, 0.4513, 0.6808], ["O", 0.817, 0.5471, 0.7236], ["O", 0.0822, 0.6338, 0.6739], ["O", 0.3741, 0.3531, 0.6107], ["O", 0.8411, 0.1192, 0.6605], ["O", 0.4287, 0.6297, 0.4603], ["Ti", 0.7876, 0.5331, 0.8101], ["O", 0.0314, 0.6355, 0.374], ["O", 0.7637, 0.6216, 0.6046], ["Hf", 0.7321, 0.6646, 0.7049], ["O", 0.7771, 0.0178, 0.3353], ["Ti", 0.6694, 0.9849, 0.6899], ["O", 0.4835, 0.4998, 0.3761], ["Ti", 0.4455, 0.2312, 0.5713], ["O", 0.2562, 0.7118, 0.5791], ["Hf", 0.3926, 0.9131, 0.4476], ["Ti", 0.1819, 0.577, 0.6328], ["Hf", 0.8947, 0.2899, 0.623], ["O", 0.1828, 0.408, 0.4779], ["O", 0.8137, 0.7142, 0.7843], ["Ti", 0.9151, 0.0057, 0.3653], ["Ti", 0.5957, 0.8977, 0.3424], ["Ti", 0.4791, 0.6753, 0.708], ["O", 0.0817, 0.8216, 0.5966], ["O", 0.3524, 0.0219, 0.2424], ["O", 0.9097, 0.6664, 0.5214], ["Hf", 0.8423, 0.7548, 0.4578], ["O", 0.872, 0.362, 0.7088], ["O", 0.5819, 0.0904, 0.4815], ["Hf", 0.2161, 0.3118, 0.5428], ["Hf", 0.5544, 0.5525, 0.5827], ["O", 0.112, 0.4762, 0.7626], ["Ti", 0.5287, 0.2413, 0.3893], ["O", 0.0733, 0.0233, 0.3234], ["O", 0.3171, 0.9103, 0.6703], ["O", 0.7511, 0.5638, 0.8784], ["O", 0.5229, 0.8474, 0.7228], ["Ti", 0.9129, 0.7998, 0.5874], ["O", 0.435, 0.0521, 0.3905], ["O", 0.2356, 0.4867, 0.5761], ["Hf", 0.121, 0.847, 0.6817], ["O", 0.7525, 0.3538, 0.6213], ["O", 0.7889, 0.3865, 0.5054], ["O", 0.3275, 0.397, 0.7217], ["O", 0.5653, 0.8954, 0.4159], ["O", 0.9162, 0.8061, 0.6697], ["O", 0.5557, 0.5326, 0.2766], ["Hf", 0.5344, 0.5105, 0.4529], ["O", 0.3168, 0.602, 0.2545], ["Hf", 0.106, 0.7069, 0.5349], ["O", 0.4545, 0.8418, 0.5093], ["Hf", 0.1485, 0.0188, 0.4754], ["Ti", 0.152, 0.3719, 0.7204], ["Ti", 0.2071, 0.1781, 0.3469], ["O", 0.6152, 0.1216, 0.6991], ["Ti", 0.0094, 0.7826, 0.3472], ["O", 0.6716, 0.3597, 0.79], ["O", 0.8826, 0.9593, 0.4351], ["O", 0.6665, 0.654, 0.5103], ["O", 0.2301, 0.5095, 0.3688], ["O", 0.0619, 0.2048, 0.3747], ["Ti", 0.0514, 0.3104, 0.4311], ["O", 0.3025, 0.595, 0.6822], ["O", 0.4504, 0.2273, 0.7389], ["Hf", 0.3742, 0.5407, 0.3152], ["O", 0.6252, 0.3883, 0.337], ["O", 0.9053, 0.9623, 0.601], ["O", 0.8691, 0.3749, 0.2995], ["Ti", 0.9967, 0.5348, 0.7401], ["Ti", 0.485, 0.3526, 0.2867], ["O", 0.1863, 0.642, 0.4783], ["Ti", 0.4694, 0.0414, 0.6477], ["O", 0.6642, 0.7261, 0.4197], ["O", 0.0311, 0.8416, 0.4202], ["Hf", 0.9578, 0.0218, 0.6802], ["O", 0.7017, 0.9231, 0.5206], ["O", 0.9814, 0.4167, 0.4113], ["O", 0.3054, 0.3376, 0.2992], ["O", 0.5051, 0.3171, 0.4453], ["O", 0.2375, 0.1298, 0.4125], ["Ti", 0.8018, 0.4807, 0.567], ["O", 0.1382, 0.0268, 0.6856], ["O", 0.4811, 0.081, 0.5715], ["Ti", 0.1684, 0.6089, 0.4032], ["Hf", 0.6819, 0.63, 0.343], ["O", 0.9608, 0.9035, 0.5176], ["O", 0.576, 0.9532, 0.6229], ["O", 0.0891, 0.7572, 0.7547], ["Hf", 0.6798, 0.3356, 0.7117], ["O", 0.5951, 0.3951, 0.557], ["O", 0.8527, 0.6203, 0.3164], ["O", 0.3865, 0.1795, 0.3273], ["O", 0.7081, 0.2746, 0.4026], ["O", 0.491, 0.9438, 0.3063], ["O", 0.0202, 0.2314, 0.5755], ["O", 0.302, 0.7791, 0.3898], ["O", 0.4449, 0.1933, 0.6446], ["O", 0.2817, 0.1567, 0.5354], ["O", 0.5694, 0.6313, 0.7533], ["O", 0.2335, 0.9004, 0.4927], ["O", 0.4881, 0.6798, 0.5619], ["Hf", 0.845, 0.4596, 0.3616], ["O", 0.0799, 0.391, 0.6558], ["Ti", 0.7515, 0.2364, 0.4709], ["O", 0.4119, 0.4414, 0.5175], ["Ti", 0.5972, 0.004, 0.549], ["O", 0.1763, 0.8616, 0.3173], ["Ti", 0.4094, 0.3239, 0.6861], ["Hf", 0.9041, 0.0659, 0.528], ["O", 0.7526, 0.5714, 0.4148], ["O", 0.0874, 0.1585, 0.4897], ["O", 0.0512, 0.1944, 0.7265], ["O", 0.9453, 0.5416, 0.8112], ["Ti", 0.5848, 0.7903, 0.4704], ["Ti", 0.3327, 0.6235, 0.5272], ["H", 0.319, 0.6595, 0.2261], ["H", 0.6163, 0.3416, 0.2121], ["H", 0.8829, 0.3007, 0.2908], ["H", 0.4266, 0.1045, 0.2273], ["H", 0.7702, 0.7493, 0.8072], ["H", 0.4565, 0.2536, 0.7761], ["H", 0.8212, 0.6179, 0.9038], ["H", 0.0644, 0.7788, 0.7886]]}, "definitions": "The barrier for holes is the channel's valence edge less the insulator's, and that for electrons is the insulator's conduction edge less the channel's. By our own rule, the glass's valence edge passes over one filled level for every 20 anions, which in oxides usually puts it 0.2 to 0.7 eV under the highest, and with nitrogen can put it further. Its conduction edge passes over up to as many empty levels that are spread over fewer than ten atoms.", "run_times": ["r²SCAN and HSE06 on the channel in our DFT code, 2 runs (3 to 12 atoms): 24 to 45 s each on 16 vCPUs (AMD EPYC, Intel Xeon).", "melt, quench and vibrations of the glass with PET-MAD, 6 runs (105 atoms): 894 to 1,101 s each on 4 vCPUs (Intel Xeon).", "r²SCAN relaxation of the glass in our DFT code, 6 runs (105 atoms): 194 to 494 s each on 16 vCPUs (AMD EPYC).", "levels of the glass in our DFT code, once with HSE06 and twice with dielectric-dependent PBE0, 6 runs (105 atoms): 345 to 821 s each on 16 vCPUs (AMD EPYC, Intel Xeon).", "melt and quench of the film with PET-MAD, 16 runs (132 atoms): 2,167 to 2,782 s each on 4 vCPUs (AMD EPYC).", "relaxation of the sheet on the film with PET-MAD and D3, 16 runs (168 atoms): 325 to 737 s each on 4 vCPUs (AMD EPYC, Intel Xeon).", "r²SCAN+rVV10 relaxation of the stack in our DFT code, 16 runs (168 atoms): 107 to 567 s each on 16 vCPUs (AMD EPYC, Intel Xeon)."]}